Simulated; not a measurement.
{"formula": "Hf2TeS6", "space_group": "C2/m", "property": "point defect", "of": {"defect": "interstitial H"}, "method": {"name": "DD-RSH-CAM supercell at one k-point, with the atoms held where r²SCAN+rVV10 left them after a search in PBEsol, and corrected for its size", "program": "VASP 6.6.1, with our DFT code for the band gap and the permittivities, and pydefect 0.10.1 for the correction"}, "notes": ["Charges from +1 to −1 were calculated, in a supercell of 54 atoms whose images lie 11.0 Å apart. There, at one mean-value k-point, away from Γ, VASP relaxed eleven defect structures with PBEsol, and then, with r²SCAN+rVV10, the best at each charge that the defect held. A relaxation stops, often at its first step in the second functional, once it is predicted to gain under 4 meV more in the first or 8 meV in the second, and that gain is counted. One that runs out of steps may have up to 50 meV left. The size correction (after Kumagai and Oba) uses a static permittivity of 5 to 137 by axis.", "VASP then ran DD-RSH-CAM on three of the defect's structures and on the perfect cell, with the atoms held. Those are the states that were stable in r²SCAN or might become so, and the hybrid hasn't tested any other charge. The valence-band top is the perfect cell's highest level, moved by r²SCAN's step from its k-point to the true top, and the gap of 1.8 eV is DD-RSH-CAM's by our DFT code. These values leave out spin–orbit coupling, which hardly changes the ground state's gap. DD-RSH-CAM's share of exact exchange falls from 100% at short range to 11% at long range, which is the inverse of the crystal's electronic permittivity, and is half way between at 0.4 Å. Where a band edge is made of d levels whose shell isn't full, DD-RSH-CAM's gap can be far too wide: by 1 to 3 eV in the monoxides from MnO to NiO (Liu et al., 2020, J. Phys.: Condens. Matter 32, 015502). In our tests it is 0.7 eV too wide in TiO₂, whose shell is empty, and in LiCoO₂, whose cobalt has no moment, it is 6.5 eV where HSE06 gives 4.2.", "Only its likeliest places were calculated, so a lower one may have been missed. Only the nearest neighbours are listed, so longer bonds may be left out.", "The remaining notes are on the crystal's structure and ground state.", "The gap in r²SCAN+rVV10 is typically 20 to 30% too narrow, by our tests."], "structure": {"cell": {"a": 16.123, "b": 3.676, "c": 7.354, "beta": 102.36}, "sites": [["Hf", "4i", 0.3307, 0, 0.6625], ["Te", "2a", 0, 0, 0], ["S", "4i", 0.1673, 0, 0.0951], ["S", "4i", 0.1698, 0, 0.5785], ["S", "4i", 0.4932, 0, 0.7389]], "relaxed_in": "r²SCAN+rVV10", "starting_structure": "a calculated one from the Alexandria database"}, "values": {"host_band_gap_eV": 1.85, "stable_charges": [1, -1], "transition_levels": [{"charges": "+1/-1", "above_valence_band_eV": 1.46, "below_conduction_band_eV": 0.39}]}, "ground_state": {"method": "r²SCAN+rVV10", "program": "our DFT code", "energy_above_hull_meV_per_atom": 71, "magnetic_order": "none"}, "notes_on_the_results": {"notes": ["As the Fermi level rises through the gap, the defect's charge goes from +1 to −1. (+1/−1) lies 1.46 eV above the valence-band top and 0.39 eV below the conduction-band bottom. It takes more than one electron at once (negative U), and there the charge 0 lies 0.38 eV higher by a hydrogen-like estimate.", "Counting from the valence-band top, the study from r²SCAN+rVV10's energies, in HSE06's gap of 1.8 eV, has (+1/−1) at 1.30 eV. That puts (+1/−1) 0.45 eV below HSE06's conduction-band bottom.", "At a charge of +1, it has 1 S at 1.37 Å. At a charge of −1, it has 1 S at 1.34 Å, and one S atom has moved 0.7 Å towards it."], "on_the_method": {"known_error": "This sort of defect wasn't checked systematically, but donors' levels deeper than 0.1 eV were 0.4 eV from measured ones on average, and anion vacancies' 0.2 eV."}}, "run_times": {"this_property": ["Our DFT code, r²SCAN DFPT permittivity and Born charges with their ground state (9 atoms, 80 k-points, further k-points of its own for the field's response): 30 s on 16 vCPUs (AMD EPYC).", "Our DFT code, RPA@r²SCAN dielectric matrix at one q-point with its ground state (9 atoms, 6 k-points, 888 empty bands, 150 eV screening cutoff): 25 s on 16 vCPUs (Intel Xeon).", "Our DFT code, DD-RSH-CAM single point (9 atoms, 80 k-points): 2.3 min on 16 vCPUs (Intel Xeon).", "Our DFT code, DD-RSH-CAM's screened stand-in single point with band energies (9 atoms, 80 k-points, bands at 4 k-points): 4.5 min on 16 vCPUs (Intel Xeon).", "Our DFT code, r²SCAN single point, 2 runs (9 atoms): 9 s (36 k-points) and 13 s (200 k-points) on 4 vCPUs (AMD EPYC).", "Our DFT code, r²SCAN single point with band energies, 3 runs (9 atoms, 36 k-points): from 11 s (bands at 25 k-points) to 22 s (bands at 110 k-points) on 4 vCPUs (AMD EPYC), summing to 48 s.", "Our DFT code, HSE06 single point with band energies (9 atoms, 80 k-points, bands at 4 k-points): 97 s on 16 vCPUs (AMD EPYC).", "Our DFT code, r²SCAN single point with band energies (9 atoms, 96 k-points, bands at 4 k-points): 18 s on 4 vCPUs (Intel Xeon).", "Our DFT code, r²SCAN DFPT Γ-point phonons, permittivity and Born charges with their ground state (9 atoms, 80 k-points, further k-points of its own for the field's response): 38 s on 16 vCPUs (AMD EPYC).", "Our DFT code, r²SCAN DFPT Γ-point phonons with their ground state (9 atoms, 288 k-points): 74 s on 16 vCPUs (Intel Xeon).", "pydefect, finite-size charge corrections, 15 runs: 3 to 4 s each on 4 vCPUs (AMD EPYC), summing to 49 s.", "Its runs, timed or not, include those on the perfect crystal, and the semilocal search for the defect's structures."]}}